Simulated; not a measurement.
{"series": "Ti on Mg's site in different crystals", "what_changes": "the host, in order of its band gap", "about": "These values are gathered from the members' own records, and the series may have further members that aren't given here. A pair of members is compared in the methods that have both. The methods disagree on it if two put it in opposite orders, each by more than any stated margin, and it's otherwise too close to tell if one is within that margin. Signs are counted likewise. A percentage is null where the mean size is within the margin. Agreement between methods doesn't show that they're right.", "quantities": [{"quantity": "the donor level, at which it stops being positive, in eV below the conduction-band bottom", "methods_and_checks": ["Each member is one guest atom in a supercell at one k-point, corrected for the cell's size, and usually by a larger cell in r²SCAN, which in narrow gaps has four. With VASP its structures were searched for in PBEsol and relaxed in r²SCAN, with rVV10 where that is named. The hybrids HSE06 and DD-RSH-CAM, in our DFT code, start mainly from those and from each other's, and r²SCAN's levels are set against HSE06's band edges, so the three aren't independent. Spin–orbit coupling is left out. Where an element has several sites, members may be on different ones. A value that isn't settled is left out, and the members' own records have further doubts. On 104 measured levels r²SCAN was 14% of the gap off on average, which passed our mark. It missed on 3d metals on a site and in Ge. On 105 measured levels HSE06 was 13% of the gap off on average, which passed our mark. It missed on 3d metals on a site, on interstitials and in Ge. On 98 measured levels DD-RSH-CAM was 16% of the gap off on average, which passed our mark. It missed on 3d metals on a site, on interstitials, in Ge, on single acceptors, on interstitial hydrogen and on 3d metals. The tests of the method as it's run here weren't blind: the calculation, and our rules for which values count, were refined after results on those cases had been seen, though nothing was fitted to them. In earlier blind tests against measurement, all three passed our mark on hydrogen and missed it on single donors, and r²SCAN passed it on 3d metals and missed it on single acceptors. A level in the gap is never negative, so the tally of signs says nothing here."], "members": [{"member": "MgZn7Se8 (F-43m)", "r²SCAN": 0.86, "HSE06": 0.98, "DD-RSH-CAM": 1.5}, {"member": "MgZn3Se4 (P-43m)", "r²SCAN": 0.96, "HSE06": 1.08, "DD-RSH-CAM": 1.62}, {"member": "Mg3CdTe4 (P-43m)", "r²SCAN+rVV10": 1.44, "HSE06": 1.65, "DD-RSH-CAM": 2.25}, {"member": "MgZnSe2 (P-4m2)", "r²SCAN+rVV10": 1.03, "HSE06": 1.15, "DD-RSH-CAM": 1.77}, {"member": "MgO (Fm-3m)", "r²SCAN": 1.54, "HSE06": 1.6, "DD-RSH-CAM": 2.29}, {"member": "MgAl2O4 (Fd-3m)", "r²SCAN": 1.77, "HSE06": 1.89, "DD-RSH-CAM": 2.76}], "agreement": {"margin": 0.05, "all methods": {"on_each_member's_sign": {"agree": 6, "disagree": 0}, "on_each_pair's_order": {"agree": 14, "disagree": 0, "too_close_to_tell": 1}}, "DD-RSH-CAM against HSE06": {"on_each_member's_sign": {"agree": 6, "disagree": 0}, "on_each_pair's_order": {"agree": 14, "disagree": 0, "too_close_to_tell": 1}, "mean_difference": 0.64, "mean_absolute_difference_as_percent_of_the_mean_size": 46.0, "mean_absolute_difference_in_changes_between_members_as_percent_of_their_mean_size": 33.1}, "r²SCAN against HSE06": {"on_each_member's_sign": {"agree": 4, "disagree": 0}, "on_each_pair's_order": {"agree": 6, "disagree": 0}, "mean_difference": -0.105, "mean_absolute_difference_as_percent_of_the_mean_size": 7.6, "mean_absolute_difference_in_changes_between_members_as_percent_of_their_mean_size": 5.5}, "r²SCAN+rVV10 against HSE06": {"on_each_member's_sign": {"agree": 2, "disagree": 0}, "on_each_pair's_order": {"agree": 1, "disagree": 0}, "mean_difference": -0.165, "mean_absolute_difference_as_percent_of_the_mean_size": 11.8, "mean_absolute_difference_in_changes_between_members_as_percent_of_their_mean_size": 18.0}}}, {"quantity": "formation energy from the elements at 0 K, with the Fermi level in mid-gap, in eV", "methods_and_checks": ["The guest comes from its element at 0 K, and any atom that it replaces returns to its own, so no compound limits their chemical potentials. The Fermi level is in the middle of HSE06's gap, and each method has its own lowest charge there. The elements have r²SCAN's structures and magnetic orders in each method, but for weak moments and moves worth under 0.05 eV, and any change that r²SCAN found in a larger supercell is added in each. Unless it's noted otherwise, the r²SCAN and rev-vdW-DF2 values are VASP's, shifted by our DFT code's difference from it on single points in r²SCAN. The HSE06 value comes from the same code and supercells as its levels, with no dispersion forces. The rev-vdW-DF2 value comes from single points in VASP on r²SCAN's structures and spins, at each charge within 0.5 eV of the lowest in r²SCAN. HSE06's and rev-vdW-DF2's formation energies haven't been checked against measurements."], "members": [{"member": "MgZn7Se8 (F-43m)", "note": "HSE06's value rests on elemental Ti, and a hybrid is poorly suited to a metal with partly filled d bands.", "r²SCAN": 0.9, "HSE06": 0.54, "rev-vdW-DF2": 1.14}, {"member": "MgZn3Se4 (P-43m)", "note": "HSE06's value rests on elemental Ti, and a hybrid is poorly suited to a metal with partly filled d bands.", "r²SCAN": 0.91, "HSE06": 0.54, "rev-vdW-DF2": 1.15}, {"member": "Mg3CdTe4 (P-43m)", "note": "The charge in mid-gap is 0 in r²SCAN+rVV10, 0 in HSE06, +1 in rev-vdW-DF2. HSE06's value rests on elemental Ti, and a hybrid is poorly suited to a metal with partly filled d bands.", "r²SCAN+rVV10": 1.32, "HSE06": 0.78, "rev-vdW-DF2": 1.59}, {"member": "MgZnSe2 (P-4m2)", "note": "HSE06's value rests on elemental Ti, and a hybrid is poorly suited to a metal with partly filled d bands.", "r²SCAN+rVV10": 0.88, "HSE06": 0.48, "rev-vdW-DF2": 1.07}, {"member": "MgO (Fm-3m)", "note": "The charge in mid-gap is +2 in r²SCAN, +1 in HSE06, +2 in rev-vdW-DF2. HSE06's value rests on elemental Ti, and a hybrid is poorly suited to a metal with partly filled d bands. The shift of VASP's values is 0.22 eV downwards.", "r²SCAN": -0.08, "HSE06": -0.41, "rev-vdW-DF2": 0.06}, {"member": "MgAl2O4 (Fd-3m)", "note": "HSE06's value rests on elemental Ti, and a hybrid is poorly suited to a metal with partly filled d bands. The shift of VASP's values is 0.28 eV downwards.", "r²SCAN": 0.25, "HSE06": 0.17, "rev-vdW-DF2": 0.34}], "agreement": {"margin": 0.1, "all methods": {"on_each_member's_sign": {"agree": 5, "disagree": 0, "too_close_to_tell": 1}, "on_each_pair's_order": {"agree": 12, "disagree": 0, "too_close_to_tell": 3}}, "rev-vdW-DF2 against HSE06": {"on_each_member's_sign": {"agree": 5, "disagree": 0, "too_close_to_tell": 1}, "on_each_pair's_order": {"agree": 12, "disagree": 0, "too_close_to_tell": 3}, "mean_difference": 0.542, "mean_absolute_difference_as_percent_of_the_mean_size": 111.3, "mean_absolute_difference_in_changes_between_members_as_percent_of_their_mean_size": 51.0}, "r²SCAN against HSE06": {"on_each_member's_sign": {"agree": 3, "disagree": 0, "too_close_to_tell": 1}, "on_each_pair's_order": {"agree": 5, "disagree": 0, "too_close_to_tell": 1}, "mean_difference": 0.285, "mean_absolute_difference_as_percent_of_the_mean_size": 68.7, "mean_absolute_difference_in_changes_between_members_as_percent_of_their_mean_size": 28.0}, "r²SCAN+rVV10 against HSE06": {"on_each_member's_sign": {"agree": 2, "disagree": 0}, "on_each_pair's_order": {"agree": 1, "disagree": 0}, "mean_difference": 0.47, "mean_absolute_difference_as_percent_of_the_mean_size": 74.6, "mean_absolute_difference_in_changes_between_members_as_percent_of_their_mean_size": 46.7}}}]}